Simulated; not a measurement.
{"material": "Tl(0001) on Pd-ended PdCoO₂(0001) (delafossite structure)", "family": "metal films on metallic oxides", "design": {"metal": "Tl(0001)", "substrate": "PdCoO2(0001):Pd"}, "interface": "Tl(0001) on Pd-ended PdCoO₂(0001) (delafossite structure)", "metal_structure": "hcp", "model": "A clean film on a clean face, at 0 K. It is strained to a common cell with at least six of its atoms to a layer, and never to a smaller one or a multiple of that, even where the two lattices match, so it usually meets the face at many different sites. The work of adhesion is the work to part them, or twice the metal's surface energy if that is less. The contact angle follows from it by the Young–Dupré equation.", "method": "r²SCAN+rVV10 with PAW at 450 eV, in the DFT code. The learned potential PET-MAD searched for the face's reconstruction and the film's placing, and DFT relaxed the lowest that it found, with the ceramic's lower half held and the film's outer layers rigid. There is no dipole correction. Each material's crystal and surface energy, and an insulator's band edges, were calculated once beforehand, and aren't among this design's timed runs.", "check_against_measurements": {"summary": "No measurement of wetting was found for these crystals, so the values are unchecked. On insulating oxides and halides, the same method's changes were 0.73 J/m² off, against 0.84 for predicting none.", "properties": {}}, "warnings": ["This face's ending names its highest atoms, or an ionic crystal's highest cation, which needn't make up its whole outer plane."], "caution": "Some of these results are doubtful; see the notes after them.", "work_of_adhesion_J_per_m2": 0.94, "work_to_part_J_per_m2": 3.1, "work_to_part_before_sides_relax_J_per_m2": 3.22, "work_to_part_by_PET_MAD_J_per_m2": 2.35, "given_back_as_sides_relax_J_per_m2": {"film": 0.06, "ceramic": 0.06}, "contact_angle_degrees": 0, "metal_surface_energy_J_per_m2": 0.47, "ceramic_surface_energy_mean_of_both_faces_J_per_m2": 2.5, "first_layer_above_highest_ceramic_atom_angstrom": 2.2, "first_layer_to_nearest_ceramic_atom": {"Tl–Pd": {"least_angstrom": 2.59, "mean_angstrom": 2.66, "film_atoms": 9, "film_atoms_near_the_least": 9, "near_means_within_angstrom": 0.35}, "Tl–O": {"least_angstrom": 4.56, "mean_angstrom": 4.59, "film_atoms": 9, "film_atoms_near_the_least": 9, "near_means_within_angstrom": 0.35}, "Tl–Co": {"least_angstrom": 5.34, "mean_angstrom": 5.45, "film_atoms": 9, "film_atoms_near_the_least": 9, "near_means_within_angstrom": 0.35}}, "in_the_top_angstrom_of_a_cell_of_the_bare_face": "1 Pd", "area_angstrom2": 89.1, "film_principal_strains": [-0.0308, -0.0308], "angle_as_laid_between_film_shortest_in_plane_bond_and_face_shortest_repeat_degrees": 13.9, "k_mesh": [3, 3, 1], "crystals": ["PdCoO₂ is indexed in R-3m, with a = 2.814 Å, c = 17.721 Å, as DFT relaxed it. It started from the Materials Project's entry mp-18919, which PET-MAD relaxed first."], "structure_relaxed_by_PET_MAD": {"cell_angstrom": [[-9.848, 2.437, 0.0], [-7.034, -7.31, 0.0], [0.0, 0.0, 31.901]], "elements": ["Pd", "Pd", "Pd", "Pd", "Pd", "Pd", "Pd", "Pd", "Pd", "Pd", "Pd", "Pd", "Pd", "O", "O", "O", "O", "O", "O", "O", "O", "O", "O", "O", "O", "O", "Co", "Co", "Co", "Co", "Co", "Co", "Co", "Co", "Co", "Co", "Co", "Co", "Co", "O", "O", "O", "O", "O", "O", "O", "O", "O", "O", "O", "O", "O", "Pd", "Pd", "Pd", "Pd", "Pd", "Pd", "Pd", "Pd", "Pd", "Pd", "Pd", "Pd", "Pd", "O", "O", "O", "O", "O", "O", "O", "O", "O", "O", "O", "O", "O", "Co", "Co", "Co", "Co", "Co", "Co", "Co", "Co", "Co", "Co", "Co", "Co", "Co", "O", "O", "O", "O", "O", "O", "O", "O", "O", "O", "O", "O", "O", "Tl", "Tl", "Tl", "Tl", "Tl", "Tl", "Tl", "Tl", "Tl", "Tl", "Tl", "Tl", "Tl", "Tl", "Tl", "Tl", "Tl", "Tl", "Tl", "Tl", "Tl", "Tl", "Tl", "Tl", "Tl", "Tl", "Tl", "Tl", "Tl", "Tl", "Tl", "Tl", "Tl", "Tl", "Tl", "Tl"], "positions_angstrom": [[-12.611, -5.679, 15.404], [-11.232, -3.23, 15.34], [-9.91, -0.776, 15.362], [-9.822, -5.663, 15.406], [-8.452, -3.197, 15.397], [-7.059, -0.797, 15.462], [-7.024, -5.695, 15.46], [-5.634, -3.294, 15.405], [-4.252, -0.837, 15.412], [-14.024, -3.295, 15.361], [-12.705, -0.846, 15.34], [-1.462, -0.828, 15.418], [-8.444, 1.625, 15.403], [-12.652, -5.682, 13.266], [-11.252, -3.24, 13.241], [-9.862, -0.802, 13.25], [-9.848, -5.678, 13.268], [-8.447, -3.237, 13.265], [-7.042, -0.806, 13.28], [-7.034, -5.685, 13.28], [-5.633, -3.254, 13.267], [-4.226, -0.818, 13.27], [-14.061, -3.255, 13.25], [-12.674, -0.82, 13.241], [-1.42, -0.813, 13.269], [-8.442, 1.628, 13.269], [-14.07, -4.876, 12.314], [-12.666, -2.438, 12.297], [-11.265, 0.006, 12.306], [-11.253, -4.873, 12.31], [-9.85, -2.43, 12.304], [-8.444, 0.006, 12.319], [-8.441, -4.87, 12.323], [-7.039, -2.431, 12.323], [-5.633, 0.0, 12.325], [-5.635, -4.876, 12.318], [-4.232, -2.437, 12.311], [-2.821, 0.002, 12.321], [-9.854, 2.44, 12.325], [-7.035, 0.811, 11.357], [-12.662, -4.067, 11.348], [-11.257, -1.619, 11.344], [-4.224, 0.811, 11.357], [-9.844, -4.059, 11.352], [-8.439, -1.617, 11.354], [-8.445, -6.495, 11.36], [-7.037, -4.058, 11.358], [-5.635, -1.62, 11.357], [-15.48, -4.064, 11.357], [-4.23, -4.062, 11.349], [-2.824, -1.618, 11.352], [-9.852, 0.819, 11.355], [-7.034, 0.812, 9.357], [-12.662, -4.061, 9.357], [-11.255, -1.624, 9.357], [-4.22, 0.812, 9.357], [-9.848, -4.061, 9.357], [-8.441, -1.624, 9.357], [-8.441, -6.498, 9.357], [-7.034, -4.061, 9.357], [-5.627, -1.624, 9.357], [-15.475, -4.061, 9.357], [-4.221, -4.061, 9.357], [-2.814, -1.624, 9.357], [-9.848, 0.812, 9.357], [-7.028, 0.807, 7.378], [-12.656, -4.067, 7.378], [-11.249, -1.63, 7.378], [-4.215, 0.807, 7.378], [-9.842, -4.067, 7.378], [-8.435, -1.63, 7.378], [-8.435, -6.504, 7.378], [-7.028, -4.067, 7.378], [-5.622, -1.63, 7.378], [-15.469, -4.067, 7.378], [-4.215, -4.067, 7.378], [-2.808, -1.63, 7.378], [-9.842, 0.807, 7.378], [-12.655, -5.692, 6.389], [-11.248, -3.255, 6.389], [-9.841, -0.819, 6.389], [-9.841, -5.692, 6.389], [-8.434, -3.255, 6.389], [-7.027, -0.819, 6.389], [-7.027, -5.692, 6.389], [-5.62, -3.255, 6.389], [-4.214, -0.819, 6.389], [-14.061, -3.255, 6.389], [-12.655, -0.819, 6.389], [-1.4, -0.819, 6.389], [-8.434, 1.618, 6.389], [-14.061, -4.88, 5.5], [-12.655, -2.443, 5.5], [-11.248, -0.006, 5.5], [-11.248, -4.88, 5.5], [-9.841, -2.443, 5.5], [-8.434, -0.006, 5.5], [-8.434, -4.88, 5.5], [-7.027, -2.443, 5.5], [-5.62, -0.006, 5.5], [-5.62, -4.88, 5.5], [-4.213, -2.443, 5.5], [-2.807, -0.006, 5.5], [-9.841, 2.43, 5.5], [-19.175, -7.588, 17.82], [-16.984, -5.184, 17.701], [-21.917, -9.874, 17.741], [-16.01, -8.722, 17.742], [-13.929, -6.087, 17.71], [-18.74, -10.994, 17.856], [-22.611, -6.754, 17.71], [-20.402, -4.439, 17.723], [-25.202, -9.434, 17.71], [-21.281, -8.196, 20.677], [-18.94, -5.758, 20.664], [-23.648, -10.647, 20.633], [-17.993, -9.033, 20.728], [-15.677, -6.603, 20.631], [-20.398, -11.461, 20.704], [-24.552, -7.422, 20.648], [-22.24, -4.95, 20.651], [-26.931, -9.842, 20.676], [-19.44, -7.674, 23.643], [-17.095, -5.238, 23.643], [-21.784, -10.111, 23.643], [-16.157, -8.486, 23.643], [-13.812, -6.05, 23.643], [-18.502, -10.923, 23.643], [-22.722, -6.862, 23.643], [-20.378, -4.425, 23.643], [-25.067, -9.299, 23.643], [-21.316, -8.216, 26.401], [-18.971, -5.779, 26.401], [-23.66, -10.652, 26.401], [-18.033, -9.028, 26.401], [-15.688, -6.591, 26.401], [-20.378, -11.465, 26.401], [-24.598, -7.404, 26.401], [-22.253, -4.967, 26.401], [-26.943, -9.84, 26.401]]}, "structure_relaxed_by_DFT": {"cell_angstrom": [[-9.848, 2.437, 0.0], [-7.034, -7.31, 0.0], [0.0, 0.0, 31.901]], "elements": ["Pd", "Pd", "Pd", "Pd", "Pd", "Pd", "Pd", "Pd", "Pd", "Pd", "Pd", "Pd", "Pd", "O", "O", "O", "O", "O", "O", "O", "O", "O", "O", "O", "O", "O", "Co", "Co", "Co", "Co", "Co", "Co", "Co", "Co", "Co", "Co", "Co", "Co", "Co", "O", "O", "O", "O", "O", "O", "O", "O", "O", "O", "O", "O", "O", "Pd", "Pd", "Pd", "Pd", "Pd", "Pd", "Pd", "Pd", "Pd", "Pd", "Pd", "Pd", "Pd", "O", "O", "O", "O", "O", "O", "O", "O", "O", "O", "O", "O", "O", "Co", "Co", "Co", "Co", "Co", "Co", "Co", "Co", "Co", "Co", "Co", "Co", "Co", "O", "O", "O", "O", "O", "O", "O", "O", "O", "O", "O", "O", "O", "Tl", "Tl", "Tl", "Tl", "Tl", "Tl", "Tl", "Tl", "Tl", "Tl", "Tl", "Tl", "Tl", "Tl", "Tl", "Tl", "Tl", "Tl", "Tl", "Tl", "Tl", "Tl", "Tl", "Tl", "Tl", "Tl", "Tl", "Tl", "Tl", "Tl", "Tl", "Tl", "Tl", "Tl", "Tl", "Tl"], "positions_angstrom": [[-12.584, -5.677, 15.441], [-11.193, -3.219, 15.318], [-9.924, -0.759, 15.364], [-9.799, -5.663, 15.388], [-8.443, -3.19, 15.381], [-7.067, -0.791, 15.453], [-7.014, -5.698, 15.466], [-5.636, -3.311, 15.38], [-4.25, -0.866, 15.402], [-13.989, -3.3, 15.382], [-12.71, -0.863, 15.318], [-1.475, -0.838, 15.422], [-8.451, 1.638, 15.396], [-12.655, -5.684, 13.287], [-11.25, -3.245, 13.241], [-9.856, -0.805, 13.259], [-9.849, -5.681, 13.272], [-8.442, -3.24, 13.269], [-7.039, -0.809, 13.292], [-7.035, -5.685, 13.294], [-5.631, -3.251, 13.269], [-4.226, -0.817, 13.276], [-14.064, -3.255, 13.267], [-12.672, -0.817, 13.241], [-1.418, -0.812, 13.281], [-8.442, 1.624, 13.279], [-14.068, -4.877, 12.32], [-12.666, -2.44, 12.297], [-11.26, 0.006, 12.305], [-11.255, -4.877, 12.31], [-9.846, -2.431, 12.301], [-8.441, 0.004, 12.319], [-8.44, -4.873, 12.32], [-7.036, -2.431, 12.319], [-5.631, 0.002, 12.326], [-5.632, -4.877, 12.318], [-4.229, -2.435, 12.306], [-2.818, 0.001, 12.319], [-9.852, 2.44, 12.327], [-7.034, 0.812, 11.356], [-12.665, -4.069, 11.347], [-11.256, -1.62, 11.341], [-4.226, 0.809, 11.353], [-9.845, -4.063, 11.347], [-8.437, -1.616, 11.35], [-8.442, -6.497, 11.356], [-7.036, -4.059, 11.354], [-5.635, -1.617, 11.352], [-15.479, -4.065, 11.355], [-4.231, -4.063, 11.345], [-2.821, -1.618, 11.348], [-9.848, 0.819, 11.352], [-7.034, 0.812, 9.357], [-12.662, -4.061, 9.357], [-11.255, -1.624, 9.357], [-4.22, 0.812, 9.357], [-9.848, -4.061, 9.357], [-8.441, -1.624, 9.357], [-8.441, -6.498, 9.357], [-7.034, -4.061, 9.357], [-5.627, -1.624, 9.357], [-15.475, -4.061, 9.357], [-4.221, -4.061, 9.357], [-2.814, -1.624, 9.357], [-9.848, 0.812, 9.357], [-7.028, 0.807, 7.378], [-12.656, -4.067, 7.378], [-11.249, -1.63, 7.378], [-4.215, 0.807, 7.378], [-9.842, -4.067, 7.378], [-8.435, -1.63, 7.378], [-8.435, -6.504, 7.378], [-7.028, -4.067, 7.378], [-5.622, -1.63, 7.378], [-15.469, -4.067, 7.378], [-4.215, -4.067, 7.378], [-2.808, -1.63, 7.378], [-9.842, 0.807, 7.378], [-12.655, -5.692, 6.389], [-11.248, -3.255, 6.389], [-9.841, -0.819, 6.389], [-9.841, -5.692, 6.389], [-8.434, -3.255, 6.389], [-7.027, -0.819, 6.389], [-7.027, -5.692, 6.389], [-5.62, -3.255, 6.389], [-4.214, -0.819, 6.389], [-14.061, -3.255, 6.389], [-12.655, -0.819, 6.389], [-1.4, -0.819, 6.389], [-8.434, 1.618, 6.389], [-14.061, -4.88, 5.5], [-12.655, -2.443, 5.5], [-11.248, -0.006, 5.5], [-11.248, -4.88, 5.5], [-9.841, -2.443, 5.5], [-8.434, -0.006, 5.5], [-8.434, -4.88, 5.5], [-7.027, -2.443, 5.5], [-5.62, -0.006, 5.5], [-5.62, -4.88, 5.5], [-4.213, -2.443, 5.5], [-2.807, -0.006, 5.5], [-9.841, 2.43, 5.5], [-19.012, -7.51, 17.707], [-16.974, -5.116, 17.657], [-22.087, -9.791, 17.663], [-15.998, -8.866, 17.668], [-14.048, -6.224, 17.656], [-19.124, -11.003, 17.7], [-22.565, -6.742, 17.646], [-20.52, -4.383, 17.664], [-25.36, -9.487, 17.653], [-21.229, -8.181, 20.54], [-18.89, -5.754, 20.556], [-23.644, -10.616, 20.56], [-17.972, -9.053, 20.557], [-15.658, -6.599, 20.558], [-20.408, -11.438, 20.615], [-24.534, -7.426, 20.551], [-22.216, -4.947, 20.576], [-26.955, -9.835, 20.556], [-19.433, -7.672, 23.466], [-17.088, -5.235, 23.466], [-21.778, -10.109, 23.466], [-16.151, -8.484, 23.466], [-13.806, -6.048, 23.466], [-18.495, -10.921, 23.466], [-22.716, -6.86, 23.466], [-20.371, -4.423, 23.466], [-25.061, -9.297, 23.466], [-21.309, -8.214, 26.224], [-18.964, -5.777, 26.224], [-23.654, -10.65, 26.224], [-18.026, -9.026, 26.224], [-15.682, -6.589, 26.224], [-20.371, -11.463, 26.224], [-24.592, -7.401, 26.224], [-22.247, -4.965, 26.224], [-26.936, -9.838, 26.224]]}, "work_of_adhesion_is_capped": "The calculated work to part is larger than the metal's own work of cohesion, so the work of adhesion is the latter. The work to part is the interface's, and a margin of under about 0.1 J/m² doesn't settle which would break first.", "notes_on_the_results": {"known_limit": "The work to part is the strained film's, while the metal's surface energy is the unstrained one. The contact angle, the cap on the work of adhesion and any interface energy therefore mix the two, and may be biased where the strain changes the film's area by over 5%, as it does in this cell. The size of that bias wasn't calculated. There is no Hubbard U, and no spin unless the metal is a magnet, so the oxide's metal ions at the cut face may be poorly described. "}, "run_times": ["search of a film's placings with PET-MAD (140 atoms): 66 s on 16 vCPUs (AMD EPYC).", "r²SCAN+rVV10 relaxation of a slab, 5 runs (36 to 140 atoms): 20 to 617 s each on 16 vCPUs (AMD EPYC, Intel Xeon)."]}